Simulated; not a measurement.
{"formula": "CsSmCdSe3", "space_group": "Cmcm", "property": "the gap and the moments in HISS, a hybrid with two range separations", "method": {"name": "a middle-range hybrid, starting from the crystal as relaxed in r²SCAN+rVV10", "program": "dft", "run_in": "HISS", "in_general": "HISS has exact exchange only at middle range (Lucero et al., 2012). Spin–orbit coupling and zero-point motion are left out. Allowing for those, in our tests it usually beat HSE06 in main-group semiconductors above 1.5 eV (tetrahedral ones mostly within 0.3), copper and silver halides, and wide-gap ionic crystals, though there it stays too narrow. Narrower gaps were too wide, and transition-metal oxides' by up to 3 eV. The DFT code gives the levels and the moments, and our own scripts find the band edges among them.", "caveats": ["The 4f electrons of Sm are held in the core, so these bands lack their levels, some of which may really lie inside a gap.", "The authors of HISS fitted its three parameters partly to the band gaps of a small set of solids, and this crystal may have been among them.", "Our PAW files hold the 4f electrons of Sm in the core, as those of a trivalent ion, so its 4f moments and levels are left out unless a method treats that shell by name."]}, "notes": ["The DFT code calculated the crystal as relaxed in r²SCAN+rVV10, with no atom moved, in HISS, which has exact exchange only at middle range, on PBE: at most 36%, where two electrons are 0.8 Å apart, and none where they meet or are far apart.", "The 4f electrons of Sm are held in the core, so these bands lack their levels, some of which may really lie inside a gap."], "structure": {"cell": {"a": 4.306, "b": 15.795, "c": 11.225}, "sites": [["Cs", "4c", 0, 0.2572, 0.25], ["Sm", "4a", 0, 0, 0], ["Cd", "4c", 0, 0.5419, 0.25], ["Se", "4c", 0, 0.9399, 0.25], ["Se", "8f", 0, 0.3771, 0.5483]], "relaxed_in": "r²SCAN+rVV10", "starting_structure": "a measured one from the Crystallography Open Database"}, "values": {"band_gap_by_HISS_in_eV": 3.4, "excess_of_the_least_direct_gap_over_the_band_gap_by_HISS_in_eV": 0.04}, "notes_on_the_results": {"notes": ["Band gap (HISS): 3.40 eV, indirect, from Γ to the zone-boundary point k = (0, 1, 0). The least direct gap is 3.44 eV, at Γ. r²SCAN+rVV10's own gap is 2.56 eV, and direct. Here k is in the reciprocal axes of the conventional cell."]}, "run_times": {"this_calculation": ["HISS single point with band energies (12 atoms, 24 k-points, bands at 3 k-points): 2.6 min on 16 vCPUs (Intel Xeon)."]}}